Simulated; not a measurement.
{"formula": "CrHfTe4", "space_group": "P2/m", "property": "Bader charges", "method": {"name": "r²SCAN+rVV10, with Bader's analysis of the density", "program": "our DFT code", "known_error": "In our tests on over 100 crystals, our DFT code's and VASP's mean charges of an element differed by 0.01 e in the median, and by about 0.3 e at most, in perchlorates, where our DFT code's match a calculation with all the electrons."}, "notes": ["Sites are numbered by element in the order of the structure's list, and are given only where an element's atoms differ by 0.05 e or more.", "A Bader charge is not an oxidation state: in a salt it's usually smaller, and in an alloy it also counts how the atoms share the space.", "Our own script averages the atoms' charges, and gives any maximum of the density on a bond between two like atoms of a non-metal or metalloid to those atoms.", "Electrons between the atoms, as in an electride, count as an atom's unless the density has a maximum there.", "The values leave out spin–orbit coupling.", "The remaining notes are on the crystal's structure and ground state.", "r²SCAN+rVV10 can give a metal moments that are too large, or that the real one lacks, and can choose the wrong order."], "caution": "The crystal's structure or ground state is in some doubt; see the notes after the results.", "values": {"mean_charges_e": {"Cr": 0.98, "Hf": 1.77, "Te": -0.69}, "charges_of_unlike_sites_e": {"Te1": -0.73, "Te2": -0.64}, "mean_basin_volumes_Å3": {"Cr": 12.2, "Hf": 14.7, "Te": 36.0}}, "structure": {"cell": {"a": 6.657, "b": 3.909, "c": 6.564, "beta": 90.5}, "sites": [["Cr", "1a", 0, 0, 0], ["Hf", "1e", 0.5, 0.5, 0], ["Te", "2m", 0.3222, 0, 0.7358], ["Te", "2n", 0.1532, 0.5, 0.2487]], "relaxed_in": "r²SCAN+rVV10", "starting_structure": "a calculated one, made by putting other elements into a structure from the Materials Project or the Crystallography Open Database and relaxing it with the learned potential PET-OMat"}, "ground_state": {"method": "r²SCAN+rVV10", "program": "our DFT code", "energy_above_hull_meV_per_atom": 31, "magnetic_order": "ferromagnetic", "kind_of_order_is_decided_in_this_method": false}, "notes_on_the_results": {"notes": ["The remaining notes are on the crystal's structure and ground state.", "The magnetic order is undecided, since the lowest states are too close to rank with confidence."]}, "run_times": {"this_property": ["Our DFT code, r²SCAN+rVV10 single point with Bader charges (6 atoms, 512 k-points, spin-polarised): 46 s on 16 vCPUs (AMD EPYC)."]}}